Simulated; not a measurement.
{"formula": "TlYZnSe3", "space_group": "Cmcm", "property": "band gap", "method": {"name": "HSE06, without phonons or spin–orbit coupling, but for the values that name the coupling", "program": "dft", "known_error": "In our tests on 56 compounds of Tl, Pb or Bi, HSE06 without spin–orbit coupling missed the measured gap by 0.5 eV on average, and was usually too wide."}, "notes": ["HSE06's band edges were sought on its k-mesh, at points where the ground state's bands lie at or near their edges, and where its own levels pointed to a narrower gap. So a place that symmetry doesn't fix is usually taken from those bands, and is only rough.", "The change that spin–orbit coupling makes to the gap is from HSE06 made self-consistent with it.", "In our tests on 16 gaps under 4 eV, HSE06 with the coupling was 0.2 eV narrower than measured on average, and it can be 1 eV narrower in an ionic crystal.", "Coordinates of k are in the reciprocal axes of the conventional cell."], "values": {"band_gap_eV": 2.72, "gap_type": "indirect", "valence_top_at": "near k = (0, 0.67, 0)", "conduction_bottom_at": "zone-boundary point k = (0.5, 0.5, 0.5)", "least_direct_gap_eV": 2.76, "least_direct_gap_at": "near k = (0, 0.83, 0)", "band_gap_with_spin_orbit_eV": 2.54, "least_direct_gap_with_spin_orbit_eV": 2.64}, "structure": {"cell": {"a": 4.083, "b": 14.371, "c": 10.844}, "sites": [["Tl", "4c", 0, 0.2516, 0.25], ["Y", "4a", 0, 0, 0], ["Zn", "4c", 0, 0.5397, 0.25], ["Se", "4c", 0, 0.9349, 0.25], ["Se", "8f", 0, 0.3687, 0.5618]], "relaxed_in": "r²SCAN+rVV10", "starting_structure": "a calculated one from the Alexandria database"}, "ground_state": {"method": "r²SCAN+rVV10", "program": "dft", "energy_above_hull_meV_per_atom": 31, "band_gap_eV": 2.34, "band_gap_with_spin_orbit_eV": 2.17, "magnetic_order": "none"}, "run_times": {"this_property": ["HSE06 single point with band energies, 2 runs (12 atoms, bands at 3 k-points): 22 s (12 k-points) and 48 s (48 k-points) on 16 vCPUs (Intel Xeon).", "HSE06+SOC single point with band energies (12 atoms, 12 k-points, bands at 3 k-points): 78 s on 32 vCPUs (Intel Xeon).", "Together these used 60 vCPU-minutes."]}}